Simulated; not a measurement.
{"formula": "Cs2RbCo(CN)6", "space_group": "P2_1/c", "property": "surface energy and band edges", "of": {"face": "(0 0 1)", "termination": "half a plane of Cs2N2, with C at 1.08 Å beneath it as cut"}, "method": {"name": "r²SCAN on a slab, with HSE06 for the band edges that are marked so", "program": "dft", "known_error": "In our tests on ten faces, ionisation energies were on average 0.4 eV off in HSE06 and 0.8 in r²SCAN, and up to 1.1 and 1.7 too low (MgO), and seven faces' affinities 0.3 and 0.4 eV off on average, and up to 0.9 and 1.2; the surface energy is untested."}, "notes": ["The band edges are the crystal's own, and leave out the face's states in the gap.", "The cut leaves half of one plane on each side, and a face that ends in a whole plane can have very different values.", "The cut breaks 12.5 Cs–N (3.23 to 3.85 Å) and 3.1 Rb–N (2.96 Å) bonds per nm², for the two new faces together.", "The slab is bare and stoichiometric. A learned potential (PET-OMat) chose its cut and starting positions, from which r²SCAN relaxed it, with its middle held. A reconstruction may have been missed.", "The remaining notes are on the crystal's structure and ground state.", "The gap in r²SCAN is typically 20 to 30% too narrow, by our tests.", "r²SCAN puts the magnetic metals Cr, Fe and Co too low in energy beside many of their compounds, so this crystal's energy above the hull may be too high."], "caution": "Some of these results are doubtful; see the notes after them.", "values": {"surface_energy_J_per_m2": 0.23, "ionisation_energy_eV": 6.53, "electron_affinity_eV": 1.64, "ionisation_energy_hse06_eV": 7.66, "electron_affinity_hse06_eV": 0.74, "gap_at_face_eV": 4.68, "filled_surface_states_above_valence_top_eV": 0.22, "tensile_surface_stress_averaged_over_directions_N_per_m": 0.0, "outer_atoms_move_out_from_slab_middle_A": {"Cs": -0.45, "N": 0.03}}, "structure": {"cell": {"a": 7.75, "b": 8.274, "c": 13.471, "beta": 124.13}, "sites": [["Cs", "4e", 0.2209, 0.0738, 0.7466], ["Rb", "2a", 0, 0, 0], ["Co", "2d", 0.5, 0, 0.5], ["C", "4e", 0.2681, 0.1208, 0.4657], ["C", "4e", 0.3377, 0.6888, 0.9532], ["C", "4e", 0.4233, 0.0296, 0.3424], ["N", "4e", 0.121, 0.1935, 0.442], ["N", "4e", 0.2343, 0.6957, 0.4234], ["N", "4e", 0.377, 0.0516, 0.245]], "relaxed_in": "r²SCAN", "starting_structure": "a calculated one from the Open Quantum Materials Database", "slab": {"atoms": 64, "thickness_A": 22.3, "surface_cell": {"a": 7.75, "b": 8.27, "gamma": 90.0}}}, "ground_state": {"method": "r²SCAN", "program": "dft", "energy_above_hull_meV_per_atom": 26, "magnetic_order": "none"}, "notes_on_the_results": {"notes": ["The band edges in HSE06 rest on its gap for the crystal, of 6.93 eV. If this gap lies between the filled and the empty d levels of Co, HSE06 may overstate it, since in pyrite it sets such levels over 1 eV farther apart than GW does (Zhang and Jiang, 2021, Front. Chem. 9, 747972).", "Another cut of this face gives 0.19 J/m²."]}, "run_times": {"this_property": ["The learned potential PET-OMat, first guess at the structure, which DFT may not use (32 atoms): 10 s on 4 vCPUs (Intel Xeon).", "The learned potential PET-OMat, screening and relaxations of candidate slabs, 4 runs (at most 128 atoms): from 2.1 min (1 face) to 12 min (12 faces) on 16 vCPUs (Intel Xeon), summing to 21 min.", "r²SCAN relaxation in a fixed cell, 8 runs (cell with vacuum): from 22 s (32 atoms, 6 k-points, 6 steps) to 75 s (96 atoms, 4 k-points, 5 steps) on 16 vCPUs (AMD EPYC), summing to 6.4 min.", "r²SCAN single point, 12 runs: from 7 s (32 atoms, 3×3×3 k-mesh) to 47 s (96 atoms, 6 k-points, cell with vacuum) on 16 vCPUs, summing to 4.5 min.", "r²SCAN single point, 3 runs (32 atoms): from 19 s (18 k-points) to 34 s (4 k-points, cell with vacuum) on 4 vCPUs (Intel Xeon), summing to 85 s.", "r²SCAN single point with band energies, 4 runs (cell with vacuum): from 50 s (64 atoms, 9 k-points, bands at 16 k-points) to 1.7 min (96 atoms, 6 k-points, bands at 14 k-points) on 16 vCPUs (AMD EPYC), summing to 5.0 min.", "r²SCAN single point with band energies, 2 runs (32 atoms, bands at 1 k-point): 14 s (8 k-points) and 19 s (12 k-points) on 4 vCPUs (Intel Xeon).", "HSE06 single point with band energies (32 atoms, 8 k-points, bands at 1 k-point): 21 s on 32 vCPUs (Intel Xeon).", "HSE06 single point, 4 runs (4 k-points, cell with vacuum): from 47 s (32 atoms) to 2.1 min (64 atoms) on 16 vCPUs (AMD EPYC), summing to 5.7 min.", "Together these used 12 vCPU-hours.", "These runs were for 4 cuts of its faces together."]}}